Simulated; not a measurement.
{"formula": "KHoMo2O8", "space_group": "Pbcn", "property": "lattice thermal conductivity", "of": {"temperature_K": 600}, "method": {"name": "the phonons' Boltzmann equation with three-phonon, four-phonon and isotope scattering, and wave-like tunnelling between branches, on forces from r²SCAN", "program": "Our DFT code, phono3py 4.13 and FourPhonon 1.3, with our own scripts for the force constants", "known_error": "In our tests near 300 K, some in PBEsol, crystals that were too anharmonic for this method or had imaginary modes came out at 0.3 to 4 times the measured value."}, "notes": ["Wavevectors q are in the reciprocal axes of the conventional cell.", "Our tests of these vibrations against measurement had no crystal with a partly filled 4f shell in the core.", "The remaining notes are on the crystal's structure and ground state.", "Ho is calculated as trivalent, with its 4f electrons held in the core, so their moment and levels are left out. Its PAW file is pslibrary's, regenerated with an added f projector that was set by agreement with VASP.", "The gap in r²SCAN is usually too narrow, but the 4f levels that are left out, above all Pr's and Tb's, can really lie inside a wide gap, and make the real one narrower still."], "caution": "Some of these results are doubtful; see the notes after them.", "structure": {"cell": {"a": 5.051, "b": 18.517, "c": 7.89}, "sites": [["K", "4c", 0, 0.2258, 0.25], ["Ho", "4c", 0, 0.996, 0.25], ["Mo", "8d", 0.0206, 0.3997, 0.5102], ["O", "8d", 0.1065, 0.3134, 0.9839], ["O", "8d", 0.233, 0.403, 0.3325], ["O", "8d", 0.2414, 0.4073, 0.6863], ["O", "8d", 0.2486, 0.0342, 0.503]], "relaxed_in": "r²SCAN", "starting_structure": "a measured one from the Crystallography Open Database"}, "values": {"conductivity_W_per_m_K": null}, "ground_state": {"method": "r²SCAN", "program": "our DFT code", "energy_above_hull_meV_per_atom": 0, "magnetic_order_without_4f_moments": "none"}, "notes_on_the_results": {"notes": ["The conductivity isn't settled, since at 600 K the calculated widths of its phonons are on average 8.7% of their frequencies, and we trust this perturbation theory only up to 8%. The fitted force constants give no imaginary phonon.", "The solution itself came to 0.98 W/(m K), as a mean over directions. That and the figures below may be far off, and count as no values. In our tests, crystals that were too anharmonic mostly came out at 0.4 to 0.9 times their measured conductivities, but CuI at 4 times. The force constants were fitted to the forces in 36 randomly displaced supercells, with Born charges found by perturbation theory in our DFT code with r²SCAN.", "By direction, the solution came to 1.09 W/(m K) along a, 0.62 along b and 1.23 along c.", "The heat capacity is 2.46 MJ/(m³ K). In displacements as large as classical thermal motion's, the cubic forces are 21% of the harmonic ones. The strongest bonds set that figure, which says little of a loosely held atom. Over all the modes, most of which carry little heat, the phonons' widths are on average 8.7% of their frequencies. Four-phonon collisions make 23% of the scattering of those that carry the heat.", "Half of the heat is carried by phonons below 46 cm⁻¹, and nine tenths below 771, in a spectrum that reaches 968 and whose widest gap runs from 465 to 694. Half is carried by free paths of over 2.2 nm, in modes that hold 1.7% of the heat capacity. Half is carried by phonons that are faster than 1.9 km/s, and half by those that live longer than 1.1 ps. These medians follow whichever modes still carry the heat, so more scattering can raise them.", "By frequency, in steps of 100 cm⁻¹ from zero, the shares of the heat are 67, 9, 6, 5, 2, 0, 0, 4 and 5%, with 3% above 900. By branch, counted from the lowest at each wavevector, the first 6 carry 13, 7, 8, 6, 13 and 11%, and the other 138 together 42%.", "These are the 8 modes with the largest shares of the heat on this mesh of 105 wavevectors, each with its number of equivalent wavevectors, its frequency, speed and lifetime, and their joint share: branch 5 at q = (1/7, 1/3, 0), ×4, 45 cm⁻¹, 4.1 km/s, 4.3 ps, 6.2%; branch 6 at q = (1/7, 0, 0), ×2, 44 cm⁻¹, 4.5 km/s, 4.9 ps, 5.3%; branch 1 at q = (1/7, 0, 0), ×2, 14 cm⁻¹, 2.1 km/s, 16 ps, 3.7%; branch 1 at q = (0, 1/3, 0), ×2, 9 cm⁻¹, 1.4 km/s, 50 ps, 2.9%; branch 3 at q = (1/7, 1/3, 1/5), ×8, 33 cm⁻¹, 2.2 km/s, 3.4 ps, 2.3%; branch 6 at q = (1/7, 1/3, 0), ×4, 45 cm⁻¹, 3.4 km/s, 3.7 ps, 2.1%; branch 5 at q = (0, 0, 1/5), ×2, 32 cm⁻¹, 3.6 km/s, 3.2 ps, 2.0%; branch 5 at q = (0, 1/3, 1/5), ×4, 36 cm⁻¹, 3.1 km/s, 2.4 ps, 1.8%. The modes nearest Γ also stand for the longer waves that the mesh misses, so their shares, and those of the lowest frequencies, depend on the mesh. The four-phonon rates are sampled at random, so the lifetime and share of a mode that is scattered mostly that way can be far off.", "It would be 18% higher without four-phonon scattering, 1% higher with one isotope of each element, and 1% lower by relaxation times, which treat every collision as resisting the flow. Tunnelling between modes gives 53% of it, or 0.52 W/(m K), which is left out of the shares of the heat above. Our own correction for the longest sound waves, which phono3py's mesh samples poorly, gives 6% of the conductivity. In grains of 100 nm, whose walls scatter every phonon, it is 0.94 W/(m K), or 96% as much. That includes 0.52 W/(m K) of tunnelling, which was calculated again with the walls' scattering added to the modes' widths. Of the heat in those grains, tunnelling aside, half is carried below 51 cm⁻¹ and nine tenths below 780, and the lowest three branches carry 26%. With tunnelling, the conductivity within such a grain is 1.02 W/(m K) along a, 0.60 along b and 1.22 along c. Tunnelling isn't calculated again for the mean values without four-phonon scattering and with one isotope of each element, but is held at 0.52 W/(m K).", "By the fitted force constants, the lowest optical mode at Γ is 18 cm⁻¹, moving the atoms mostly along a, with 37% of its kinetic energy on Mo, 34% on Ho and 24% on O; and the lowest mode of the waves that double the cell, at q = (0, 1/2, 0), is 13 cm⁻¹, moving the atoms mostly along a, with 37% of its kinetic energy on Mo, 32% on Ho and 24% on O. Under 40 cm⁻¹ the fit can be off by tens of cm⁻¹, and can hide a weak instability. A mode can be low because its atoms are heavy, so these shares needn't show which atom is held most loosely.", "At 600 K its phonons are strongly damped. Heat then also shifts their frequencies, which is left out, and can change the value by a third or more. The 4f levels of Ho, which scatter phonons and hold heat in a real crystal, are left out.", "A separate calculation of its harmonic spectrum, by frozen waves, found no imaginary mode at its own wavevectors."]}, "run_times": {"this_property": ["Drawing of randomly displaced supercells: 4 s on 4 vCPUs (AMD EPYC).", "Our DFT code, r²SCAN single point, 40 runs: from 21 s (144 atoms, 2 k-points) to 1.9 min (240 atoms, 2 k-points) on 16 vCPUs, summing to 31 min.", "Our DFT code, r²SCAN DFPT permittivity and Born charges with their ground state (48 atoms, 18 k-points): 13 min on 16 vCPUs (Intel Xeon).", "phono3py and FourPhonon, phonon Boltzmann transport with three-phonon scattering and randomly sampled four-phonon processes, after a fit of force constants to given forces (48 atoms, 105 three-phonon q-points): 11 min on 16 vCPUs (AMD EPYC).", "Together these used 15 vCPU-hours."]}}